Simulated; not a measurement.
{"formula": "Ag7PSe6", "space_group": "P2_13", "property": "orbital make-up of the electronic states", "method": {"name": "r²SCAN, with Löwdin's projections of the states", "program": "our DFT code", "known_error": "In our tests on 61 crystals, our DFT code and VASP agreed within 0.05 eV on a centre and 1 point on a share nine times in ten, but another choice of orbitals often changes a share by 10 to 60% of itself, and typically moves a centre by 0.1 eV, or by 0.3 for an early metal's d and 0.7 for a metal's p."}, "notes": ["Our DFT code projects the states on free atoms' orbitals, made orthogonal by Löwdin's method, and our own script averages over energy, so counts and shares are approximate.", "A shell's centre is the mean energy of the middle 80% of its filled states, over all its element's atoms, and its marks are the means around their 10% and 90% points. Its count includes its share of the bonds, so a formally empty shell has one too.", "Energies are from the valence-band top, and states are counted down to −12 eV, or −17 for P 3p and Se 4p. A shell may have gaps between its marks, so its centre is a mean and needn't be a level. Weight in a distant band can pull a mark far out, and the centre too.", "The shares of the highest filled and the lowest empty state are means over any states that are degenerate with them. Those within 0.3 eV can differ, since a flatter band nearby can outweigh that state.", "These states are calculated without spin–orbit coupling, which would split Se 4p.", "The remaining notes are on the crystal's structure and ground state.", "r²SCAN puts Cu's and Ag's filled d levels too high, so such a compound's gap is typically 0.6 to 1.1 eV too narrow, and can close."], "caution": "Some of these results are doubtful; see the notes after them.", "structure": {"cell": {"a": 10.831}, "sites": [["Ag", "4a", 0.3432, 0.3432, 0.3432], ["Ag", "12b", 0.0166, 0.2797, 0.0111], ["Ag", "12b", 0.0707, 0.8916, 0.7261], ["P", "4a", 0.747, 0.747, 0.747], ["Se", "4a", 0.2096, 0.2096, 0.2096], ["Se", "4a", 0.4782, 0.4782, 0.4782], ["Se", "4a", 0.867, 0.867, 0.867], ["Se", "12b", 0.1306, 0.1206, 0.8585]], "relaxed_in": "r²SCAN", "starting_structure": "a measured one from the Crystallography Open Database"}, "values": {"filled_shells": {"Ag 4d": {"electrons_per_atom": 9.8, "centre_eV": -3.44, "lower_mark_eV": -4.6, "upper_mark_eV": -2.0}, "P 3p": {"electrons_per_atom": 2.9, "centre_eV": null, "lower_mark_eV": null, "upper_mark_eV": -3.2}, "Se 4p": {"electrons_per_atom": 4.7, "centre_eV": -2.9, "lower_mark_eV": -5.6, "upper_mark_eV": -0.4}}, "shares_within_0.3_eV_of_the_valence_band_top_percent": {"Se 4p": 65, "Ag 4d": 29, "the rest": 6}, "shares_within_0.3_eV_of_the_conduction_band_bottom_percent": {"Se 4p": 49, "Ag 4d": 7, "P 3p": 2, "the rest": 43}, "shares_of_the_highest_filled_state_percent": {"Se 4p": 70, "Ag 4d": 26, "the rest": 4}, "shares_of_the_lowest_empty_state_percent": {"Se 4p": 32, "Ag 4d": 8, "the rest": 59}}, "ground_state": {"method": "r²SCAN", "program": "our DFT code", "energy_above_hull_meV_per_atom": 0, "magnetic_order": "none"}, "notes_on_the_results": {"notes": ["Part of P 3p lies far down, among the s bands, which pull its lower mark down to −13.5 eV, and can pull its centre too, which comes out at −6.94 eV, so neither is given as a value.", "The rest of the states lies in shells that aren't named, such as most elements' outer s, or in no orbital, as between the atoms. At the conduction-band bottom it is so large that the named shells are a poor description. Most metals' empty p shells aren't projected on, so their neighbours' counts and shares take in part of that weight."]}, "run_times": {"this_property": ["Our DFT code, r²SCAN single point with density of states (56 atoms, 3×3×3 k-mesh, 5×5×5 k-mesh for the density of states): 4.0 min on 16 vCPUs (AMD EPYC)."]}}